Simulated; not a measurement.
{"formula": "Tl3Mg2CoF9", "space_group": "P-3m1", "property": "band gap", "method": {"name": "HSE06, without phonons or spin–orbit coupling, but for the values that name the coupling", "program": "dft", "known_error": "In our tests on 44 magnetic insulators of 3d metals, HSE06 missed the measured gap, mostly an edge of absorption, by 0.7 eV on average, and was usually too wide."}, "notes": ["Whether the gap is direct is judged in the zone of the magnetic cell, which is twice as large as the crystal's primitive cell and folds its bands.", "Excitations within a partly filled d shell can absorb light far below this gap.", "That is with the moments along c, and is only an estimate, since a magnet's band edges may be other states in the two methods.", "The remaining notes are on the crystal's structure and ground state.", "r²SCAN+U can choose the wrong magnetic order, or give one to a crystal that really has none."], "caution": "The crystal's structure or ground state is in some doubt; see the notes after the results.", "structure": {"cell": {"a": 5.798, "c": 7.095}, "sites": [["Tl", "1a", 0, 0, 0], ["Tl", "2d", "1/3", "2/3", 0.3366], ["Mg", "2d", "1/3", "2/3", 0.8375], ["Co", "1b", 0, 0, 0.5], ["F", "3e", 0.5, 0, 0], ["F", "6i", 0.1693, 0.8307, 0.6694]], "relaxed_in": "r²SCAN+U (U = 2.3 eV on Co)", "starting_structure": "a calculated one from the Alexandria database"}, "values": {"band_gap_eV": 5.01, "gap_type": "direct", "least_direct_gap_eV": 5.01, "band_gap_with_spin_orbit_eV": 5.0, "sizes_of_the_largest_moments_within_atomic_spheres_μB": {"Co": 2.68}}, "ground_state": {"method": "r²SCAN+U", "program": "dft", "energy_above_hull_meV_per_atom": 1, "band_gap_eV": 3.89, "band_gap_with_spin_orbit_eV": 3.88, "magnetic_order": "antiferromagnetic", "kind_of_order_is_decided_in_this_method": false}, "notes_on_the_results": {"notes": ["The gap with spin–orbit coupling is HSE06's, less the 0.01 eV that the coupling takes from the gap in r²SCAN+U on this structure.", "The remaining notes are on the crystal's structure and ground state.", "The magnetic order is undecided, since the lowest states are too close to rank with confidence.", "The gap depends on the order: in r²SCAN+U and on the same k-points, another state, with a net moment of 3.0 μB per formula unit, has a gap that is 0.06 eV narrower."]}, "run_times": {"this_property": ["HSE06 single point with band energies (30 atoms, 16 k-points, bands at 5 k-points, spin-polarised): 1.7 min on 16 vCPUs (AMD EPYC)."]}}